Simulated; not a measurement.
{"series": "Sharp joins with Ti-terminated C49 TiSi2(010)", "what_changes": "the other conductor, and with it the match of the lattices", "about": "These values are gathered from the members' own records, and the series may have further members that aren't given here. A pair of members is compared in the methods that have both. The methods disagree on it if two put it in opposite orders, each by more than any stated margin, and it's otherwise too close to tell if one is within that margin. Signs are counted likewise. A percentage is null where the mean size is within the margin. Agreement between methods doesn't show that they're right.", "quantities": [{"quantity": "the specific resistance at 300 K, in fΩ m²", "methods_and_checks": [{"for": ["Cu(111)", "Ir(111)", "Mo(110)", "Rh(111)", "Ru(0001)", "W(110)"], "about": "Landauer transmission at zero bias between perfect leads, by plane-wave DFT, with every method on one structure. The value is 1/G − (1/G₁ + 1/G₂)/2, where G₁ and G₂ are the ballistic conductances of the two leads alone. This method missed its lab check. On sharp joins of 27 pairs of elemental metals, the main method differed from the resistances measured in cold, mostly sputtered multilayers by a factor of 1.8 on average, with 16 too high, and several off by over threefold. A magnet counted by a quarter of the sum of its two spins' resistances. Without the 4 pairs that mix most in those samples the mean factor was 1.6. Where two pairs' measurements differ by over 75%, it ordered them rightly 83% of the time. Through a layer of h-BN it was many orders of magnitude under the one measurement, whose transferred sheet may not have been in clean contact. We found no usable measurement for a conducting liner, a residue or a compound's join."}, {"for": ["Co(0001)"], "about": "Landauer transmission at zero bias between perfect leads, by plane-wave DFT, with every method on one structure. The value is 1/G − (1/G₁ + 1/G₂)/2, where G₁ and G₂ are the ballistic conductances of the two leads alone. In a magnet each spin's resistance is found alone, and the two are combined in parallel. This method missed its lab check. On sharp joins of 27 pairs of elemental metals, the main method differed from the resistances measured in cold, mostly sputtered multilayers by a factor of 1.8 on average, with 16 too high, and several off by over threefold. A magnet counted by a quarter of the sum of its two spins' resistances. Without the 4 pairs that mix most in those samples the mean factor was 1.6. Where two pairs' measurements differ by over 75%, it ordered them rightly 83% of the time. Through a layer of h-BN it was many orders of magnitude under the one measurement, whose transferred sheet may not have been in clean contact. We found no usable measurement for a conducting liner, a residue or a compound's join."}], "members": [{"member": "Cu(111)", "note": "16:7 cells of Cu:TiSi2, with their closest rows 0° apart and strains of up to 0.5%. Other forms, in r²SCAN: 9.38 (0.02 J/m² higher).", "r²SCAN": 9.33, "PBEsol": 9.14, "LAK": 9.45}, {"member": "Co(0001)"}, {"member": "Ir(111)", "note": "12:6 cells of Ir:TiSi2, with their closest rows 14° apart and strains of up to 2.1%. In r²SCAN, PBEsol, LAK and PBEsol+SOC: a crystal's potential in the slab strays from its bulk's by over 0.15 eV somewhere, so the slab may be too short. Other forms, in r²SCAN: 7.54 (0.01 J/m² higher).", "r²SCAN": 7.38, "PBEsol": 6.96, "LAK": 7.58, "PBEsol+SOC": 6.99}, {"member": "Mo(110)", "note": "9:5 cells of Mo:TiSi2, with their closest rows 0° apart and strains of up to 1.5%. In r²SCAN, PBEsol and LAK: a crystal's potential in the slab strays from its bulk's by over 0.15 eV somewhere, so the slab may be too short.", "r²SCAN": 7.82, "PBEsol": 7.28, "LAK": 8.1}, {"member": "Rh(111)", "note": "12:6 cells of Rh:TiSi2, with their closest rows 14° apart and strains of up to 1.8%. Other forms, in r²SCAN: 7.62 (0.01 J/m² higher).", "r²SCAN": 7.47, "PBEsol": 6.85, "LAK": 7.54}, {"member": "Ru(0001)", "note": "12:6 cells of Ru:TiSi2, with their closest rows 14° apart and strains of up to 1.8%. Other forms, in r²SCAN: 7.11 (0.01 J/m² higher).", "r²SCAN": 7.02, "PBEsol": 6.57, "LAK": 7.27}, {"member": "W(110)", "note": "9:5 cells of W:TiSi2, with their closest rows 0° apart and strains of up to 1.8%. In r²SCAN, PBEsol, LAK and PBEsol+SOC: a crystal's potential in the slab strays from its bulk's by over 0.15 eV somewhere, so the slab may be too short.", "r²SCAN": 11.5, "PBEsol": 10.3, "LAK": 11.8, "PBEsol+SOC": 10.5}]}, {"quantity": "the work of adhesion (the least, where several interfaces were parted), in J/m²", "methods_and_checks": ["Plane-wave DFT, at 0 K, with the other methods as single points. Works of adhesion missed our lab check, on 12 similar pairs, nearly all with Cu. Clean cells at 0 K differed from the measurements, most of which were made hot, by 99% of their size on average (10 too high)."], "members": [{"member": "Cu(111)", "note": "16:7 cells of Cu:TiSi2, with their closest rows 0° apart and strains of up to 0.5%.", "r²SCAN": 2.54, "PBEsol": 2.82, "RPBE": 1.97}, {"member": "Co(0001)"}, {"member": "Ir(111)", "note": "12:6 cells of Ir:TiSi2, with their closest rows 14° apart and strains of up to 2.1%.", "r²SCAN": 4.24, "PBEsol": 4.5, "RPBE": 3.6}, {"member": "Mo(110)", "note": "9:5 cells of Mo:TiSi2, with their closest rows 0° apart and strains of up to 1.5%.", "r²SCAN": 3.9, "PBEsol": 4.22, "RPBE": 3.4}, {"member": "Rh(111)", "note": "12:6 cells of Rh:TiSi2, with their closest rows 14° apart and strains of up to 1.8%.", "r²SCAN": 4.2, "PBEsol": 4.51, "RPBE": 3.55}, {"member": "Ru(0001)", "note": "12:6 cells of Ru:TiSi2, with their closest rows 14° apart and strains of up to 1.8%.", "r²SCAN": 3.94, "PBEsol": 4.27, "RPBE": 3.35}, {"member": "W(110)", "note": "9:5 cells of W:TiSi2, with their closest rows 0° apart and strains of up to 1.8%.", "r²SCAN": 4.23, "PBEsol": 4.48, "RPBE": 3.7}]}]}